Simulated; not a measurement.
{"formula": "VSb2O5", "space_group": "C2/c", "property": "lattice thermal conductivity", "of": {"temperature_K": 300}, "method": {"name": "the phonons' Boltzmann equation with three-phonon, four-phonon and isotope scattering but none by spins, and wave-like tunnelling between branches, on forces from r²SCAN+U", "program": "The DFT code, phono3py 4.13 and FourPhonon 1.3, with our own scripts for the force constants", "known_error": "In our test of r²SCAN near 300 K on 44 crystals that are bonded in three dimensions, it lay typically 13% above single crystals' measured values and 50% above polycrystals', and one in ten was off by a factor of 2. None of those was a metal or a magnet, or held hydrogen."}, "notes": ["The conductivity is a mean over directions, for the perfect lattice as it is at 0 K, whether or not that survives to this temperature.", "The force constants were fitted to the forces in 46 randomly displaced supercells, with Born charges found by perturbation theory with PBEsol+U, on the crystal as relaxed in that, with a U of 2.4 eV on V.", "The strongest bonds set the cubic forces' share, which says little of a loosely held atom.", "The carriers' medians are weighted by the heat that each mode carries, and that of the free path needn't be the product of the other two. These medians follow whichever modes still carry the heat, so more scattering can raise them.", "The carriers' speed along a direction is only its part that way, and the figures that name no direction are of the mean.", "Branches are counted from the lowest at each wavevector.", "The phonons' mesh has 486 wavevectors, and a listed mode's share of the heat is that of all its equivalent wavevectors together. The modes nearest Γ also stand for the longer waves that the mesh misses, so their shares, and those of the lowest frequencies, depend on the mesh. The four-phonon rates are sampled at random, so the lifetime and share of a mode that is scattered mostly that way can be far off.", "Tunnelling between branches is in the conductivity, and is left out of the shares of the heat and of the medians.", "The grains' walls are taken to scatter every phonon. The values by axis within one grain have the bulk crystal's tunnelling.", "An element's sites are numbered in the order in which the structure lists them.", "The heat capacity and the diffusivity too are the vibrations' alone.", "Wavevectors q are in the reciprocal axes of the conventional cell.", "The values leave out spin–orbit coupling.", "The remaining notes are on the crystal's structure and ground state.", "r²SCAN+U can choose the wrong magnetic order, or give one to a crystal that really has none.", "A U can give moments to a compound with one d electron that really has none, as it does the metal SrVO₃, and VO₂, whose ions really pair."], "values": {"conductivity_W_per_m_K": 2.9, "conductivity_by_axis_W_per_m_K": {"a": 2.4, "b": 0.96, "c": 5.1}, "principal_conductivities_W_per_m_K": [0.96, 2.3, 5.3], "isotopically_pure_conductivity_W_per_m_K": 2.9, "conductivity_in_100_nm_grains_W_per_m_K": 2.2, "conductivity_by_axis_within_one_100_nm_grain_W_per_m_K": {"a": 1.8, "b": 0.76, "c": 4.0}, "frequency_below_which_heat_is_carried_in_100_nm_grains_cm-1": {"50%": 61, "90%": 333}, "percent_of_heat_by_the_lowest_three_branches_in_100_nm_grains": 48, "lattice_thermal_diffusivity_mm2_per_s": 1.4, "isochoric_heat_capacity_MJ_per_m3_K": 2.1, "heat_carriers": {"median_free_path_nm": 15, "median_speed_km_per_s": 2.1, "median_lifetime_ps": 7.6, "percent_of_heat_capacity_that_carries_half_the_heat": 1.3}, "heat_carriers_along_the_best_direction": {"median_speed_km_per_s": 1.9, "median_lifetime_ps": 7.3, "percent_of_heat_capacity_that_carries_half_the_heat": 1.2}, "heat_carriers_along_the_worst_direction": {"median_speed_km_per_s": 1.2, "median_lifetime_ps": 8.0, "percent_of_heat_capacity_that_carries_half_the_heat": 0.52}, "frequency_below_which_heat_is_carried_cm-1": {"50%": 44, "90%": 274}, "percent_of_heat_by_frequency_cm-1": {"0 to 50": 56, "50 to 100": 15, "100 to 150": 5, "150 to 200": 6, "200 to 250": 6, "250 to 300": 3, "300 to 350": 2, "350 to 400": 1, "400 to 450": 1, "450 to 500": 1, "over 500": 4}, "percent_of_heat_by_branch": {"1": 12, "2": 25, "3": 23, "4": 6, "5": 2, "6": 2, "7 to 48": 30}, "modes_that_carry_the_most_heat": [{"branch": 2, "at": "q = (1/3, 0, 0)", "equivalent_wavevectors": 2, "frequency_cm-1": 16, "speed_km_per_s": 3.2, "lifetime_ps": 110, "percent_of_heat": 5.0}, {"branch": 3, "at": "q = (0, 0, 1/9)", "equivalent_wavevectors": 2, "frequency_cm-1": 34, "speed_km_per_s": 4.8, "lifetime_ps": 38, "percent_of_heat": 4.3}, {"branch": 3, "at": "q = (0, 1/9, 1/9)", "equivalent_wavevectors": 4, "frequency_cm-1": 39, "speed_km_per_s": 4.0, "lifetime_ps": 21, "percent_of_heat": 3.0}, {"branch": 3, "at": "q = (1/3, 0, −1/9)", "equivalent_wavevectors": 2, "frequency_cm-1": 29, "speed_km_per_s": 3.7, "lifetime_ps": 43, "percent_of_heat": 2.6}, {"branch": 3, "at": "q = (1/3, 1/9, −1/9)", "equivalent_wavevectors": 4, "frequency_cm-1": 36, "speed_km_per_s": 3.4, "lifetime_ps": 26, "percent_of_heat": 2.4}, {"branch": 3, "at": "q = (1/3, 0, 0)", "equivalent_wavevectors": 2, "frequency_cm-1": 27, "speed_km_per_s": 4.3, "lifetime_ps": 23, "percent_of_heat": 1.8}, {"branch": 2, "at": "q = (0, 0, 1/9)", "equivalent_wavevectors": 2, "frequency_cm-1": 16, "speed_km_per_s": 2.4, "lifetime_ps": 62, "percent_of_heat": 1.7}, {"branch": 2, "at": "q = (1/3, 1/9, 0)", "equivalent_wavevectors": 4, "frequency_cm-1": 23, "speed_km_per_s": 2.5, "lifetime_ps": 29, "percent_of_heat": 1.6}], "heat_capacity_weighted_anharmonic_linewidth_percent_of_frequency": 2.3, "cubic_forces_at_classical_thermal_displacements_percent_of_harmonic": 15, "four_phonon_percent_of_heat_carrying_phonons_scattering": 19, "tunnelling_percent_of_conductivity": 9}, "structure": {"cell": {"a": 18.068, "b": 4.887, "c": 5.511, "beta": 95.34}, "sites": [["V", "4e", 0, 0.1297, 0.25], ["Sb", "8f", 0.161, 0.2182, 0.6516], ["O", "4e", 0, 0.4563, 0.25], ["O", "8f", 0.0708, 0.0006, 0.0239], ["O", "8f", 0.2055, 0.09, 0.3528]], "relaxed_in": "r²SCAN+U (U = 1 eV on V)", "starting_structure": "a measured one from the Crystallography Open Database"}, "ground_state": {"method": "r²SCAN+U", "program": "dft", "energy_above_hull_meV_per_atom": 15, "magnetic_order": "antiferromagnetic"}, "notes_on_the_results": {"notes": ["The direction of the lowest principal value lies along b.", "The forces are those of the antiferromagnetic state that was calculated, at 0 K. Its spins or orbitals then have less symmetry than the crystal, so the fit averages the force constants over their domains, and misses the harmonic forces by 0.4%. Heat that the spins carry is left out, and so is their scattering of phonons. That scattering would lower the lattice's part, above all where the spins are disordered. In our test at 300 K, MnF₂, MnO and MnTe, and NiO and Fe₂O₃ with a U, came out at 0.7 to 1.4 times their measured conductivities, but Cr₂O₃ at 3.4 times.", "The conductivity would be 28% higher without four-phonon scattering, and 2% lower in the relaxation-time approximation.", "Our own correction for the longest sound waves, which phono3py's mesh samples poorly, gives 12% of the conductivity.", "Tunnelling isn't calculated again for the mean values without four-phonon scattering, with one isotope of each element and in grains, but is held at 0.26 W/(m K).", "By the fitted force constants, the lowest optical mode at Γ is 53 cm⁻¹, with 53% of its kinetic energy on Sb and 41% on O (30% on O1); and the lowest mode of the waves that double the cell, at the zone-boundary point q = (1, 0, 0), is 29 cm⁻¹, moving the atoms mostly along b, with 76% of its kinetic energy on Sb and 23% on O (13% on O3). Under 40 cm⁻¹ the fit can be off by tens of cm⁻¹, and can hide a weak instability.", "A separate calculation of its harmonic spectrum, by frozen waves, found no imaginary mode at its own wavevectors."]}, "run_times": {"this_property": ["Drawing of randomly displaced supercells: 3 s on 4 vCPUs (AMD EPYC).", "r²SCAN+U single point, 50 runs (spin-polarised): from 38 s (96 atoms, 4 k-points) to 2.6 min (160 atoms, 4 k-points) on 16 vCPUs (AMD EPYC), summing to 68 min.", "PBEsol+U single point, 3 runs (32 atoms, spin-polarised): from 12 s (20 k-points) to 34 s (84 k-points) on 16 vCPUs (AMD EPYC), summing to 58 s.", "PBEsol+U search for the lowest filling of the orbitals (32 atoms, 6 k-points, spin-polarised, light settings): 16 s on 4 vCPUs (AMD EPYC).", "PBEsol+U relaxation (32 atoms, 20 k-points, spin-polarised, 10 steps): 39 s on 16 vCPUs (AMD EPYC).", "PBEsol+U single point with band energies, 3 runs (32 atoms, 84 k-points, spin-polarised): from 36 s (bands at 30 k-points) to 60 s (bands at 46 k-points) on 16 vCPUs (AMD EPYC), summing to 2.4 min.", "PBEsol+U DFPT permittivity and Born charges with their ground state (32 atoms, 36 k-points, 192-point k-mesh for the field's response in a reduced basis, spin-polarised): 15 min on 32 vCPUs (Intel Xeon).", "phono3py and FourPhonon, phonon Boltzmann transport with three-phonon scattering and randomly sampled four-phonon processes, after a fit of force constants to given forces (16 atoms, 486 three-phonon q-points): 7.6 min on 16 vCPUs (AMD EPYC).", "Together these used 29 vCPU-hours."]}}